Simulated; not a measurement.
{"material": "amorphous Al₀.₈Si₀.₂O₁.₆ on InSb", "family": "amorphous insulators on silicon, germanium and other cubic channels", "design": {"channel": "InSb", "host": "Al", "guest": "Si", "share": 0.2, "nitrogen": 0}, "what": "one periodic stack of amorphous Al₀.₈Si₀.₂O₁.₆ and InSb(001), with two interfaces", "formula": "Al64In48O140Sb40Si16", "method": "A stack is periodic, with two abrupt interfaces on InSb(001), and has no native oxide, interlayer, hydrogen or fixed charge. Both of the channel's faces end in In. The insulator has just enough extra anions to take the electrons of the faces' cut bonds. The insulator was melted and quenched between the faces by the learned potential PET-MAD, with every mass set to 25 u, under restraints that keep the channel whole, its back bonds free of anions, the anions apart and the film unpolarised. Then r²SCAN relaxed it for up to about eight steps at one k-point, with the channel's inner planes held, and lined up the two sides by the potentials at their atoms. The insulator's edges are medians over 6 cells of the glass alone, which PET-MAD quenched and r²SCAN relaxed. They are from PBE0 with 1/ε∞ of exact exchange, in one snapshot of PET-MAD's zero-point and 300 K vibrations. The channel's edges are HSE06's at r²SCAN's lattice, with the valence edge raised as spin–orbit coupling raises r²SCAN's. The code is our DFT code, but for the channel's lattice and spin–orbit shift and the glass's ε∞, which are VASP's.", "check_against_measurements": {"summary": "This method failed its check, against internal photoemission from one group on 12 channels and photoemission from seven groups on silicon. Between channels, a change in the insulator's conduction edge over the channel's valence edge was 0.68 eV off (root mean square), where 0.5 was allowed and predicting no change gives 0.70. A change of insulator was 0.69 eV off for electrons, against 0.64, and 0.87 for holes, against 0.92. Without silica, both were about twice as far off as predicting no change. Against internal photoemission, the conduction edges of insulators other than silica lay 0.5 eV too low on silicon, on average, and 0.5 eV too high on germanium. Barriers for holes were 0.7 eV too high on average, and Al₂O₃'s and HfO₂'s on silicon 0.9 to 2.3 eV too high. Nine of the alloy channels weren't compared, SiGe among them. The channel's gap, which the barrier for electrons subtracts, is unchecked, as are the density, the permittivity and the bonds.", "properties": {}}, "caveats": ["The potential feels no long-range field, and it sets where the ions near the interface end up, and so the interface's dipole. Melting eight pairs again in r²SCAN moved their mean barriers by up to 0.7 eV, and the standard errors leave that out.", "A stack has a gap if r²SCAN gives it over 0.3 eV at its one k-point. The others are averaged in, and the mean is unsound if they are the majority.", "By our own rule, a cell is partly crystallised if its cations' strongest Bragg peak is over half a perfect crystal's. Glassy ones have 0.15 to 0.4 of it, and some lie between.", "The hybrid's gaps of these glasses can miss those of real films by about 2 eV either way. Silica's is 9.9 eV against a measured 8.9 (Afanas'ev and Stesmans, 2000)."], "caution": "Some of these results are doubtful; see the notes after them.", "against_photoemission": "This very pair wasn't compared. In the check's Al₂O₃ on InSb, the insulator's conduction edge over the channel's valence edge is 0.12 eV above one group's measured value, and the barrier for holes is 0.94 eV above what follows from that group's gap of the insulator. This design may miss by another amount.", "this_stack": {"electron_barrier_ev": 3.728, "hole_barrier_ev": 3.788, "r2scan_gap_at_one_k_point_ev": 0.992}, "mean_of_all_stacks": {"electron_barrier_ev": 3.478, "hole_barrier_ev": 4.039, "percent_with_a_gap": 100.0}, "partly_crystallised": false, "strongest_bragg_peak_of_the_cations": 0.172, "mean_atom_of_the_channel_faces": {"bonds_to_insulator_anions": 2.438, "bonds_to_insulator_cations": 0.562, "bonds_along_the_face": 0.0, "share_with_under_four_bonds": 0.0}, "largest_force_left_ev_angstrom": 0.135, "quench_ps": 13.8, "structure_from_learned_potential": {"lattice_angstrom": [[13.113, 0.0, 0.0], [0.0, 13.113, 0.0], [0.0, 0.0, 34.278]], "sites_fractional": [["In", 0.9276, 0.9763, 0.4803], ["In", 0.2701, 0.2535, 0.4883], ["In", 0.9733, 0.4658, 0.4728], ["In", 0.2252, 0.7404, 0.4616], ["In", 0.5346, 0.0304, 0.4754], ["In", 0.7212, 0.2402, 0.4742], ["In", 0.5192, 0.537, 0.4657], ["In", 0.7467, 0.7437, 0.4876], ["Sb", 0.1331, 0.3616, 0.4343], ["Sb", 0.3811, 0.1334, 0.431], ["Sb", 0.1006, 0.8918, 0.431], ["Sb", 0.3742, 0.6324, 0.4208], ["Sb", 0.6166, 0.376, 0.4253], ["Sb", 0.8658, 0.1318, 0.4301], ["Sb", 0.6364, 0.875, 0.4343], ["Sb", 0.8759, 0.6318, 0.4337], ["In", 0.0054, 0.2515, 0.3823], ["In", 0.2485, 0.0005, 0.3847], ["In", 0.9977, 0.7504, 0.383], ["In", 0.2459, 0.4944, 0.3826], ["In", 0.4968, 0.2503, 0.3797], ["In", 0.7484, 0.9974, 0.382], ["In", 0.5098, 0.7594, 0.3816], ["In", 0.7561, 0.5039, 0.3849], ["Sb", 0.125, 0.125, 0.3347], ["Sb", 0.375, 0.375, 0.3347], ["Sb", 0.125, 0.625, 0.3347], ["Sb", 0.375, 0.875, 0.3347], ["Sb", 0.625, 0.125, 0.3347], ["Sb", 0.875, 0.375, 0.3347], ["Sb", 0.625, 0.625, 0.3347], ["Sb", 0.875, 0.875, 0.3347], ["In", 0.0, 0.0, 0.2869], ["In", 0.25, 0.25, 0.2869], ["In", 0.0, 0.5, 0.2869], ["In", 0.25, 0.75, 0.2869], ["In", 0.5, 0.0, 0.2869], ["In", 0.75, 0.25, 0.2869], ["In", 0.5, 0.5, 0.2869], ["In", 0.75, 0.75, 0.2869], ["Sb", 0.125, 0.375, 0.2391], ["Sb", 0.375, 0.125, 0.2391], ["Sb", 0.125, 0.875, 0.2391], ["Sb", 0.375, 0.625, 0.2391], ["Sb", 0.625, 0.375, 0.2391], ["Sb", 0.875, 0.125, 0.2391], ["Sb", 0.625, 0.875, 0.2391], ["Sb", 0.875, 0.625, 0.2391], ["In", 0.0, 0.25, 0.1913], ["In", 0.25, 0.0, 0.1913], ["In", 0.0, 0.75, 0.1913], ["In", 0.25, 0.5, 0.1913], ["In", 0.5, 0.25, 0.1913], ["In", 0.75, 0.0, 0.1913], ["In", 0.5, 0.75, 0.1913], ["In", 0.75, 0.5, 0.1913], ["Sb", 0.125, 0.125, 0.1435], ["Sb", 0.375, 0.375, 0.1435], ["Sb", 0.125, 0.625, 0.1435], ["Sb", 0.375, 0.875, 0.1435], ["Sb", 0.625, 0.125, 0.1435], ["Sb", 0.875, 0.375, 0.1435], ["Sb", 0.625, 0.625, 0.1435], ["Sb", 0.875, 0.875, 0.1435], ["In", 0.0112, 0.981, 0.0934], ["In", 0.255, 0.2491, 0.0963], ["In", 0.0037, 0.4963, 0.0967], ["In", 0.2457, 0.7539, 0.0955], ["In", 0.5018, 0.0026, 0.0946], ["In", 0.7472, 0.2519, 0.0952], ["In", 0.4995, 0.4977, 0.0949], ["In", 0.7494, 0.756, 0.0941], ["Sb", 0.1515, 0.3961, 0.0492], ["Sb", 0.3772, 0.1328, 0.0468], ["Sb", 0.1257, 0.8565, 0.0392], ["Sb", 0.3763, 0.6329, 0.0502], ["Sb", 0.6104, 0.3622, 0.0461], ["Sb", 0.8786, 0.1189, 0.0515], ["Sb", 0.653, 0.9092, 0.0482], ["Sb", 0.8877, 0.6268, 0.0507], ["In", 0.0282, 0.2469, 0.0193], ["In", 0.2722, 0.9838, 0.001], ["In", 0.0287, 0.6922, 0.9883], ["In", 0.2692, 0.518, 0.9926], ["In", 0.4689, 0.2692, 0.9885], ["In", 0.7525, 0.0834, 0.9862], ["In", 0.4988, 0.7894, 0.0199], ["In", 0.7158, 0.5294, 0.0183], ["Al", 0.8518, 0.6298, 0.8442], ["O", 0.4614, 0.4991, 0.8766], ["O", 0.9302, 0.3581, 0.6715], ["O", 0.9131, 0.4167, 0.5365], ["O", 0.0504, 0.4724, 0.8205], ["O", 0.4027, 0.8986, 0.9871], ["Al", 0.3059, 0.2636, 0.583], ["O", 0.2181, 0.0879, 0.511], ["O", 0.1456, 0.3647, 0.8763], ["O", 0.0433, 0.0443, 0.7422], ["Al", 0.9646, 0.7986, 0.5466], ["O", 0.3268, 0.2372, 0.89], ["Si", 0.9028, 0.8918, 0.9472], ["O", 0.7705, 0.4936, 0.9594], ["Al", 0.671, 0.6934, 0.6273], ["O", 0.2521, 0.6277, 0.5476], ["Al", 0.6254, 0.7224, 0.8737], ["O", 0.6312, 0.9604, 0.5663], ["O", 0.1008, 0.1851, 0.648], ["O", 0.2226, 0.3646, 0.5931], ["O", 0.0328, 0.8951, 0.846], ["Al", 0.4669, 0.5765, 0.6127], ["O", 0.3701, 0.8653, 0.9046], ["O", 0.8324, 0.5584, 0.8015], ["O", 0.802, 0.6775, 0.6197], ["O", 0.0974, 0.6025, 0.6079], ["Al", 0.5343, 0.0917, 0.9343], ["O", 0.172, 0.9647, 0.6142], ["O", 0.2511, 0.5081, 0.838], ["O", 0.9085, 0.3376, 0.9922], ["O", 0.0956, 0.7875, 0.5588], ["Al", 0.1247, 0.5718, 0.6583], ["O", 0.3053, 0.4619, 0.9159], ["Al", 0.4384, 0.4502, 0.9349], ["Si", 0.3635, 0.1159, 0.7666], ["O", 0.3197, 0.865, 0.6624], ["O", 0.2207, 0.6432, 0.6772], ["O", 0.6294, 0.6486, 0.9971], ["Al", 0.8487, 0.4738, 0.7608], ["O", 0.7492, 0.3894, 0.7632], ["O", 0.4943, 0.3285, 0.9272], ["Si", 0.9292, 0.0272, 0.5717], ["Al", 0.9606, 0.6451, 0.6191], ["Al", 0.2018, 0.0865, 0.6392], ["Al", 0.6975, 0.5961, 0.7988], ["Si", 0.2153, 0.5435, 0.5163], ["Al", 0.0861, 0.8575, 0.6061], ["Si", 0.119, 0.9514, 0.7239], ["O", 0.5386, 0.9624, 0.8431], ["O", 0.8985, 0.5239, 0.6013], ["O", 0.5985, 0.3397, 0.5997], ["Si", 0.9168, 0.4127, 0.584], ["Al", 0.6266, 0.4347, 0.761], ["O", 0.7823, 0.9427, 0.9479], ["O", 0.5004, 0.79, 0.5518], ["Si", 0.0487, 0.387, 0.7846], ["O", 0.9309, 0.6808, 0.5641], ["O", 0.4044, 0.2618, 0.6151], ["O", 0.901, 0.8358, 0.5039], ["O", 0.2939, 0.6679, 0.8852], ["O", 0.9439, 0.7196, 0.8464], ["O", 0.8636, 0.9284, 0.7545], ["O", 0.6995, 0.1533, 0.5879], ["O", 0.0455, 0.0724, 0.8889], ["O", 0.7053, 0.0564, 0.8886], ["O", 0.1593, 0.6021, 0.4807], ["Al", 0.219, 0.2826, 0.7413], ["O", 0.4401, 0.0815, 0.7324], ["O", 0.8273, 0.1857, 0.9388], ["O", 0.154, 0.0304, 0.6877], ["Al", 0.8104, 0.6242, 0.5714], ["Al", 0.1688, 0.6855, 0.5788], ["Al", 0.1711, 0.661, 0.9101], ["O", 0.3906, 0.4139, 0.983], ["O", 0.164, 0.3634, 0.7751], ["O", 0.4954, 0.5635, 0.9488], ["Al", 0.7034, 0.2908, 0.5796], ["O", 0.0531, 0.8579, 0.7082], ["O", 0.355, 0.0123, 0.7938], ["Al", 0.9791, 0.5147, 0.908], ["Al", 0.2978, 0.7291, 0.6544], ["O", 0.9795, 0.0706, 0.8168], ["O", 0.9824, 0.2935, 0.7995], ["Al", 0.5477, 0.997, 0.7338], ["Al", 0.9121, 0.1944, 0.8146], ["Al", 0.687, 0.9335, 0.9099], ["Al", 0.4136, 0.9614, 0.6598], ["Al", 0.7644, 0.6362, 0.7104], ["O", 0.51, 0.4914, 0.6489], ["O", 0.8525, 0.5374, 0.7152], ["O", 0.5396, 0.9073, 0.7744], ["O", 0.6036, 0.4984, 0.8073], ["O", 0.1974, 0.9145, 0.7566], ["O", 0.8431, 0.7521, 0.7167], ["O", 0.4904, 0.2965, 0.6754], ["Al", 0.713, 0.1087, 0.7778], ["Al", 0.9291, 0.2705, 0.9464], ["O", 0.6529, 0.1104, 0.5042], ["Si", 0.1416, 0.4694, 0.852], ["O", 0.6596, 0.6488, 0.9177], ["O", 0.4125, 0.1303, 0.9505], ["O", 0.8357, 0.033, 0.5401], ["O", 0.1007, 0.2538, 0.7133], ["O", 0.9838, 0.9801, 0.9579], ["Al", 0.2879, 0.1626, 0.9354], ["O", 0.8229, 0.3403, 0.6011], ["Al", 0.8, 0.34, 0.6561], ["O", 0.621, 0.178, 0.811], ["Al", 0.405, 0.8503, 0.5286], ["O", 0.5467, 0.4653, 0.7214], ["Al", 0.2924, 0.9786, 0.513], ["O", 0.9784, 0.5552, 0.9578], ["O", 0.2331, 0.148, 0.5896], ["O", 0.9664, 0.9094, 0.5788], ["O", 0.1764, 0.0163, 0.8325], ["Al", 0.4086, 0.4336, 0.5401], ["O", 0.1003, 0.4437, 0.6748], ["Si", 0.0618, 0.0159, 0.8478], ["Al", 0.4895, 0.3706, 0.6249], ["O", 0.651, 0.0768, 0.7368], ["Al", 0.9668, 0.4815, 0.6949], ["O", 0.6794, 0.8459, 0.8709], ["Al", 0.4428, 0.1826, 0.6538], ["Al", 0.5498, 0.8742, 0.5874], ["Al", 0.6205, 0.6059, 0.5406], ["O", 0.1255, 0.4668, 0.5348], ["Si", 0.7807, 0.8436, 0.7438], ["O", 0.6715, 0.4474, 0.8835], ["Al", 0.2949, 0.8912, 0.6069], ["O", 0.3384, 0.8443, 0.8244], ["O", 0.5888, 0.6229, 0.5933], ["Al", 0.2435, 0.339, 0.9086], ["O", 0.6274, 0.8245, 0.629], ["Al", 0.4596, 0.2557, 0.8864], ["O", 0.2275, 0.2727, 0.9516], ["O", 0.5122, 0.3212, 0.8431], ["O", 0.9135, 0.7932, 0.9739], ["O", 0.9235, 0.1043, 0.6865], ["O", 0.7383, 0.2227, 0.6567], ["O", 0.8614, 0.5607, 0.8885], ["Al", 0.0686, 0.0714, 0.9392], ["O", 0.3638, 0.298, 0.5368], ["O", 0.1764, 0.6341, 0.9609], ["O", 0.555, 0.1171, 0.6422], ["O", 0.4173, 0.4623, 0.5896], ["Si", 0.128, 0.3687, 0.5643], ["Al", 0.2445, 0.9363, 0.8028], ["O", 0.0974, 0.5535, 0.8869], ["O", 0.3448, 0.0834, 0.6552], ["O", 0.4991, 0.7282, 0.8599], ["O", 0.1366, 0.267, 0.5353], ["Al", 0.6143, 0.5053, 0.679], ["O", 0.7253, 0.8078, 0.7844], ["O", 0.9387, 0.3902, 0.9224], ["O", 0.5249, 0.764, 0.9536], ["O", 0.5194, 0.5028, 0.5254], ["Al", 0.929, 0.0342, 0.7682], ["Al", 0.9501, 0.8127, 0.6823], ["O", 0.9073, 0.8571, 0.9015], ["O", 0.3334, 0.3353, 0.7259], ["Al", 0.3749, 0.775, 0.8688], ["O", 0.5331, 0.1431, 0.8851], ["O", 0.7144, 0.6583, 0.8436], ["Al", 0.4556, 0.875, 0.941], ["O", 0.314, 0.474, 0.5059], ["O", 0.694, 0.875, 0.7129], ["O", 0.7297, 0.0284, 0.6523], ["O", 0.3187, 0.8536, 0.4872], ["Si", 0.5757, 0.6514, 0.955], ["Al", 0.4595, 0.3577, 0.7191], ["Al", 0.8952, 0.4544, 0.9691], ["Si", 0.9941, 0.804, 0.874], ["O", 0.8205, 0.4066, 0.4694], ["O", 0.4349, 0.9265, 0.6099], ["O", 0.9913, 0.6003, 0.6694], ["O", 0.7188, 0.4325, 0.6703], ["O", 0.8371, 0.2117, 0.8543], ["O", 0.2186, 0.775, 0.6126], ["Al", 0.7386, 0.5301, 0.9112], ["O", 0.5628, 0.9588, 0.9309], ["O", 0.0854, 0.7589, 0.9012], ["O", 0.4204, 0.1903, 0.7987], ["Al", 0.4451, 0.9235, 0.8105], ["O", 0.5286, 0.947, 0.6855], ["Si", 0.8634, 0.0312, 0.6572], ["O", 0.8952, 0.0702, 0.6135], ["Al", 0.0563, 0.1293, 0.6972], ["O", 0.4293, 0.9861, 0.5167], ["O", 0.8748, 0.9129, 0.6655], ["O", 0.7086, 0.0143, 0.8148], ["O", 0.3999, 0.6779, 0.6298], ["O", 0.7253, 0.3088, 0.5298], ["O", 0.0291, 0.1903, 0.9595], ["O", 0.6157, 0.1442, 0.9689], ["Al", 0.6502, 0.8942, 0.8133], ["O", 0.0046, 0.7761, 0.6358], ["O", 0.2548, 0.1579, 0.7553], ["Si", 0.6731, 0.1372, 0.636], ["Al", 0.787, 0.4234, 0.518], ["Al", 0.3371, 0.5411, 0.8737], ["O", 0.5397, 0.3228, 0.7647], ["O", 0.9804, 0.4416, 0.7494], ["O", 0.2943, 0.8988, 0.5555], ["Al", 0.5683, 0.4484, 0.8536], ["Al", 0.7956, 0.1502, 0.893], ["O", 0.0243, 0.0838, 0.5514], ["O", 0.6847, 0.6015, 0.7495], ["O", 0.7236, 0.7104, 0.5464], ["Al", 0.1446, 0.1361, 0.5505], ["O", 0.6637, 0.6349, 0.6746], ["O", 0.0281, 0.3623, 0.5934], ["Al", 0.6118, 0.075, 0.8488], ["Si", 0.5233, 0.2531, 0.8026], ["O", 0.7374, 0.5236, 0.5455], ["O", 0.204, 0.0598, 0.9492], ["Al", 0.6528, 0.9127, 0.6677], ["Al", 0.7007, 0.0578, 0.5487], ["O", 0.618, 0.6427, 0.4892], ["Al", 0.0664, 0.3137, 0.6667], ["O", 0.8432, 0.1403, 0.7742]]}, "structure_after_r2scan": {"lattice_angstrom": [[13.113, 0.0, 0.0], [0.0, 13.113, 0.0], [0.0, 0.0, 34.278]], "sites_fractional": [["In", 0.9291, 0.9751, 0.4812], ["In", 0.2702, 0.252, 0.4882], ["In", 0.9703, 0.4595, 0.472], ["In", 0.2239, 0.7409, 0.4632], ["In", 0.5345, 0.03, 0.4759], ["In", 0.7191, 0.2387, 0.474], ["In", 0.5157, 0.5372, 0.4663], ["In", 0.7461, 0.742, 0.4878], ["Sb", 0.1317, 0.3588, 0.4344], ["Sb", 0.3825, 0.1335, 0.4316], ["Sb", 0.1, 0.8917, 0.4317], ["Sb", 0.3716, 0.6337, 0.4213], ["Sb", 0.6127, 0.3759, 0.4263], ["Sb", 0.8649, 0.1291, 0.431], ["Sb", 0.6349, 0.8735, 0.4349], ["Sb", 0.8757, 0.629, 0.4345], ["In", 0.0029, 0.2486, 0.3828], ["In", 0.2489, 0.0005, 0.3854], ["In", 0.9965, 0.7491, 0.3834], ["In", 0.2445, 0.493, 0.3831], ["In", 0.4961, 0.2499, 0.3793], ["In", 0.7476, 0.9961, 0.3825], ["In", 0.509, 0.7589, 0.3815], ["In", 0.754, 0.5021, 0.3853], ["Sb", 0.125, 0.125, 0.3347], ["Sb", 0.375, 0.375, 0.3347], ["Sb", 0.125, 0.625, 0.3347], ["Sb", 0.375, 0.875, 0.3347], ["Sb", 0.625, 0.125, 0.3347], ["Sb", 0.875, 0.375, 0.3347], ["Sb", 0.625, 0.625, 0.3347], ["Sb", 0.875, 0.875, 0.3347], ["In", 0.0, 0.0, 0.2869], ["In", 0.25, 0.25, 0.2869], ["In", 0.0, 0.5, 0.2869], ["In", 0.25, 0.75, 0.2869], ["In", 0.5, 0.0, 0.2869], ["In", 0.75, 0.25, 0.2869], ["In", 0.5, 0.5, 0.2869], ["In", 0.75, 0.75, 0.2869], ["Sb", 0.125, 0.375, 0.2391], ["Sb", 0.375, 0.125, 0.2391], ["Sb", 0.125, 0.875, 0.2391], ["Sb", 0.375, 0.625, 0.2391], ["Sb", 0.625, 0.375, 0.2391], ["Sb", 0.875, 0.125, 0.2391], ["Sb", 0.625, 0.875, 0.2391], ["Sb", 0.875, 0.625, 0.2391], ["In", 0.0, 0.25, 0.1913], ["In", 0.25, 0.0, 0.1913], ["In", 0.0, 0.75, 0.1913], ["In", 0.25, 0.5, 0.1913], ["In", 0.5, 0.25, 0.1913], ["In", 0.75, 0.0, 0.1913], ["In", 0.5, 0.75, 0.1913], ["In", 0.75, 0.5, 0.1913], ["Sb", 0.125, 0.125, 0.1435], ["Sb", 0.375, 0.375, 0.1435], ["Sb", 0.125, 0.625, 0.1435], ["Sb", 0.375, 0.875, 0.1435], ["Sb", 0.625, 0.125, 0.1435], ["Sb", 0.875, 0.375, 0.1435], ["Sb", 0.625, 0.625, 0.1435], ["Sb", 0.875, 0.875, 0.1435], ["In", 0.011, 0.9813, 0.0934], ["In", 0.2549, 0.2491, 0.0959], ["In", 0.0027, 0.4968, 0.0964], ["In", 0.2454, 0.7539, 0.0952], ["In", 0.5022, 0.0027, 0.0947], ["In", 0.7483, 0.2516, 0.0954], ["In", 0.4983, 0.4983, 0.095], ["In", 0.749, 0.757, 0.0942], ["Sb", 0.1505, 0.3956, 0.0483], ["Sb", 0.3774, 0.1326, 0.0461], ["Sb", 0.1238, 0.8565, 0.0388], ["Sb", 0.3735, 0.6306, 0.049], ["Sb", 0.6105, 0.3626, 0.0462], ["Sb", 0.8768, 0.1171, 0.0509], ["Sb", 0.6518, 0.9088, 0.0467], ["Sb", 0.8866, 0.6276, 0.0499], ["In", 0.0254, 0.2465, 0.0189], ["In", 0.2706, 0.9842, 0.0011], ["In", 0.0265, 0.6925, 0.9874], ["In", 0.2669, 0.5136, 0.991], ["In", 0.4715, 0.2686, 0.9887], ["In", 0.7478, 0.0821, 0.9865], ["In", 0.4954, 0.7879, 0.02], ["In", 0.7145, 0.5301, 0.018], ["Al", 0.8493, 0.6298, 0.8441], ["O", 0.4576, 0.4967, 0.8773], ["O", 0.9305, 0.3542, 0.6719], ["O", 0.9118, 0.4156, 0.5355], ["O", 0.0485, 0.4685, 0.821], ["O", 0.4001, 0.8977, 0.9875], ["Al", 0.3055, 0.2605, 0.5832], ["O", 0.2191, 0.0852, 0.5111], ["O", 0.1417, 0.3637, 0.8783], ["O", 0.0434, 0.0401, 0.7423], ["Al", 0.9653, 0.7944, 0.5462], ["O", 0.3235, 0.2373, 0.8907], ["Si", 0.8999, 0.8923, 0.9469], ["O", 0.7672, 0.4935, 0.9594], ["Al", 0.6706, 0.6897, 0.6278], ["O", 0.2541, 0.6237, 0.5474], ["Al", 0.6232, 0.7215, 0.8736], ["O", 0.6326, 0.9575, 0.5671], ["O", 0.1025, 0.1822, 0.6489], ["O", 0.2222, 0.3615, 0.5929], ["O", 0.0347, 0.8932, 0.8464], ["Al", 0.4675, 0.5716, 0.6126], ["O", 0.3665, 0.8631, 0.9052], ["O", 0.8311, 0.5567, 0.8018], ["O", 0.8012, 0.6734, 0.6199], ["O", 0.0986, 0.5973, 0.6078], ["Al", 0.5311, 0.0902, 0.9343], ["O", 0.1726, 0.9598, 0.6146], ["O", 0.2484, 0.5039, 0.8393], ["O", 0.9057, 0.3373, 0.9919], ["O", 0.0963, 0.7816, 0.5584], ["Al", 0.1249, 0.5661, 0.6582], ["O", 0.303, 0.4621, 0.9177], ["Al", 0.4386, 0.4496, 0.9352], ["Si", 0.3636, 0.1138, 0.7669], ["O", 0.3209, 0.8593, 0.6625], ["O", 0.2203, 0.6382, 0.6771], ["O", 0.6291, 0.6502, 0.9972], ["Al", 0.8482, 0.4717, 0.7614], ["O", 0.7485, 0.3877, 0.764], ["O", 0.4923, 0.3268, 0.9271], ["Si", 0.9301, 0.0231, 0.5717], ["Al", 0.9618, 0.6402, 0.6186], ["Al", 0.2023, 0.0822, 0.6392], ["Al", 0.6956, 0.5925, 0.799], ["Si", 0.2165, 0.5402, 0.5158], ["Al", 0.0876, 0.8526, 0.6057], ["Si", 0.1185, 0.947, 0.7238], ["O", 0.5363, 0.9611, 0.843], ["O", 0.8986, 0.5203, 0.601], ["O", 0.5975, 0.3331, 0.5999], ["Si", 0.9162, 0.4098, 0.5829], ["Al", 0.6253, 0.4308, 0.7613], ["O", 0.7795, 0.9422, 0.9479], ["O", 0.5018, 0.7878, 0.5516], ["Si", 0.0482, 0.3834, 0.7851], ["O", 0.9306, 0.6773, 0.5642], ["O", 0.4033, 0.258, 0.6155], ["O", 0.9013, 0.8324, 0.5037], ["O", 0.2903, 0.667, 0.8853], ["O", 0.9414, 0.7195, 0.8468], ["O", 0.865, 0.9257, 0.7542], ["O", 0.7014, 0.15, 0.5879], ["O", 0.0453, 0.0712, 0.8886], ["O", 0.7015, 0.0552, 0.8891], ["O", 0.1606, 0.6002, 0.4806], ["Al", 0.2187, 0.2805, 0.7417], ["O", 0.4417, 0.0819, 0.7329], ["O", 0.8239, 0.1832, 0.9393], ["O", 0.1543, 0.026, 0.6879], ["Al", 0.8099, 0.6215, 0.5713], ["Al", 0.17, 0.6802, 0.5786], ["Al", 0.1676, 0.6604, 0.9101], ["O", 0.393, 0.4139, 0.9837], ["O", 0.1638, 0.3608, 0.7758], ["O", 0.4956, 0.5628, 0.9492], ["Al", 0.7031, 0.2874, 0.5794], ["O", 0.0527, 0.8536, 0.7079], ["O", 0.3547, 0.0087, 0.7929], ["Al", 0.975, 0.5142, 0.9078], ["Al", 0.2977, 0.7238, 0.6543], ["O", 0.9795, 0.0673, 0.8168], ["O", 0.9832, 0.2892, 0.8003], ["Al", 0.5476, 0.9957, 0.7341], ["Al", 0.9122, 0.1905, 0.8152], ["Al", 0.6839, 0.9318, 0.9101], ["Al", 0.4143, 0.956, 0.66], ["Al", 0.7645, 0.6332, 0.7106], ["O", 0.5113, 0.4866, 0.6487], ["O", 0.8534, 0.5353, 0.7158], ["O", 0.5396, 0.9052, 0.7743], ["O", 0.601, 0.4957, 0.8072], ["O", 0.1963, 0.9101, 0.7568], ["O", 0.8437, 0.749, 0.7165], ["O", 0.4898, 0.2916, 0.6758], ["Al", 0.7125, 0.1071, 0.7785], ["Al", 0.9251, 0.2701, 0.9461], ["O", 0.6541, 0.1071, 0.5045], ["Si", 0.1384, 0.4669, 0.8531], ["O", 0.6581, 0.6493, 0.9177], ["O", 0.4091, 0.1264, 0.9504], ["O", 0.8361, 0.0289, 0.5405], ["O", 0.1002, 0.2496, 0.7145], ["O", 0.9809, 0.9805, 0.9579], ["Al", 0.2856, 0.1619, 0.9361], ["O", 0.8228, 0.3374, 0.6006], ["Al", 0.8012, 0.337, 0.6556], ["O", 0.6197, 0.1767, 0.8116], ["Al", 0.407, 0.8495, 0.5287], ["O", 0.547, 0.4606, 0.7213], ["Al", 0.2938, 0.9768, 0.5136], ["O", 0.9744, 0.5555, 0.9573], ["O", 0.2321, 0.1451, 0.5898], ["O", 0.9686, 0.9055, 0.5783], ["O", 0.177, 0.0155, 0.8322], ["Al", 0.4086, 0.4306, 0.5402], ["O", 0.1009, 0.4391, 0.6755], ["Si", 0.0626, 0.0141, 0.8477], ["Al", 0.489, 0.3659, 0.625], ["O", 0.6515, 0.0739, 0.7375], ["Al", 0.9667, 0.4779, 0.6954], ["O", 0.6773, 0.8446, 0.8712], ["Al", 0.4433, 0.178, 0.6536], ["Al", 0.5511, 0.8705, 0.5876], ["Al", 0.6205, 0.6032, 0.5407], ["O", 0.1268, 0.4635, 0.5342], ["Si", 0.7818, 0.8412, 0.7435], ["O", 0.667, 0.4489, 0.8839], ["Al", 0.2959, 0.8868, 0.607], ["O", 0.337, 0.8424, 0.8246], ["O", 0.5888, 0.6196, 0.5936], ["Al", 0.2412, 0.3387, 0.9099], ["O", 0.6278, 0.8209, 0.6294], ["Al", 0.4563, 0.2541, 0.8865], ["O", 0.2278, 0.2728, 0.9531], ["O", 0.51, 0.32, 0.8436], ["O", 0.9098, 0.7933, 0.9735], ["O", 0.9244, 0.0999, 0.6867], ["O", 0.7402, 0.2193, 0.6568], ["O", 0.8577, 0.5604, 0.8882], ["Al", 0.0659, 0.0714, 0.939], ["O", 0.3632, 0.2954, 0.537], ["O", 0.1741, 0.6325, 0.9607], ["O", 0.5564, 0.1141, 0.6421], ["O", 0.4168, 0.4579, 0.5898], ["Si", 0.1284, 0.3657, 0.5637], ["Al", 0.2442, 0.9341, 0.8027], ["O", 0.0938, 0.553, 0.8869], ["O", 0.3455, 0.0781, 0.6551], ["O", 0.4967, 0.7277, 0.8601], ["O", 0.1374, 0.2638, 0.5349], ["Al", 0.6151, 0.5009, 0.679], ["O", 0.7262, 0.8076, 0.7843], ["O", 0.9341, 0.3898, 0.9221], ["O", 0.5223, 0.7633, 0.9538], ["O", 0.5186, 0.5014, 0.5259], ["Al", 0.9289, 0.0317, 0.7683], ["Al", 0.9504, 0.8084, 0.6816], ["O", 0.9051, 0.8597, 0.901], ["O", 0.3329, 0.3348, 0.7266], ["Al", 0.3725, 0.774, 0.8691], ["O", 0.5288, 0.1411, 0.885], ["O", 0.7115, 0.6573, 0.8433], ["Al", 0.4528, 0.8742, 0.9412], ["O", 0.3152, 0.4707, 0.5054], ["O", 0.6958, 0.8721, 0.7124], ["O", 0.7307, 0.0253, 0.6523], ["O", 0.3203, 0.8529, 0.4875], ["Si", 0.575, 0.6517, 0.9551], ["Al", 0.4596, 0.3535, 0.7193], ["Al", 0.8921, 0.4541, 0.9689], ["Si", 0.9917, 0.8041, 0.8743], ["O", 0.8175, 0.4014, 0.4691], ["O", 0.4364, 0.9215, 0.6103], ["O", 0.9916, 0.5953, 0.6691], ["O", 0.72, 0.4291, 0.6702], ["O", 0.8371, 0.2078, 0.855], ["O", 0.2195, 0.7704, 0.6123], ["Al", 0.7361, 0.5306, 0.9111], ["O", 0.5602, 0.9575, 0.9313], ["O", 0.0807, 0.7579, 0.9025], ["O", 0.4191, 0.1874, 0.7997], ["Al", 0.4444, 0.9201, 0.8102], ["O", 0.5289, 0.9444, 0.686], ["Si", 0.864, 0.0274, 0.6571], ["O", 0.8972, 0.0664, 0.6136], ["Al", 0.0574, 0.1251, 0.6976], ["O", 0.4305, 0.9851, 0.5171], ["O", 0.8759, 0.9089, 0.6648], ["O", 0.707, 0.0132, 0.8154], ["O", 0.3997, 0.6721, 0.6298], ["O", 0.7233, 0.3067, 0.5298], ["O", 0.0264, 0.1909, 0.9588], ["O", 0.6114, 0.1446, 0.969], ["Al", 0.6498, 0.893, 0.813], ["O", 0.0052, 0.7715, 0.6353], ["O", 0.2551, 0.1562, 0.7555], ["Si", 0.6746, 0.1342, 0.6358], ["Al", 0.7847, 0.4209, 0.5176], ["Al", 0.3339, 0.5401, 0.8746], ["O", 0.5381, 0.3195, 0.7651], ["O", 0.9798, 0.4373, 0.75], ["O", 0.2959, 0.8972, 0.5559], ["Al", 0.5646, 0.4477, 0.8537], ["Al", 0.7938, 0.1466, 0.8934], ["O", 0.0245, 0.081, 0.5513], ["O", 0.6848, 0.5992, 0.7497], ["O", 0.7234, 0.7078, 0.5464], ["Al", 0.1449, 0.1332, 0.5503], ["O", 0.6636, 0.6307, 0.6749], ["O", 0.0271, 0.3587, 0.5919], ["Al", 0.6092, 0.0734, 0.8491], ["Si", 0.5215, 0.2512, 0.8033], ["O", 0.7371, 0.5213, 0.5455], ["O", 0.201, 0.0598, 0.9495], ["Al", 0.6527, 0.91, 0.6677], ["Al", 0.7016, 0.0545, 0.549], ["O", 0.6183, 0.6397, 0.4893], ["Al", 0.0662, 0.3093, 0.6681], ["O", 0.843, 0.1373, 0.7748]]}, "definitions": "The barrier for holes is the channel's valence edge less the insulator's, and that for electrons is the insulator's conduction edge less the channel's. By our own rule, the glass's valence edge passes over one filled level for every 20 anions, which in oxides usually puts it 0.2 to 0.7 eV under the highest, and with nitrogen can put it further. Its conduction edge passes over up to as many empty levels that are spread over fewer than ten atoms.", "notes_on_the_results": {"caveats": ["The channel has next to no gap in this calculation, and any that the real one has would lower the barrier for electrons."]}, "run_times": ["r²SCAN and HSE06 on the channel's crystal in our DFT code (8 atoms): 59 s on 16 vCPUs (AMD EPYC).", "melt, quench and vibrations of the glass with PET-MAD, 6 runs (117 atoms): 1,820 to 1,961 s each on 4 vCPUs (AMD EPYC).", "r²SCAN relaxation of the glass in our DFT code, 6 runs (117 atoms): 81 to 266 s each on 16 vCPUs (AMD EPYC).", "levels of the glass in our DFT code, once with HSE06 and twice with dielectric-dependent PBE0, 6 runs (117 atoms): 115 to 319 s each on 16 vCPUs (AMD EPYC).", "melt and quench of the insulator on the channel with PET-MAD, 10 runs (308 atoms): 777 to 3,212 s each on 16 vCPUs (AMD EPYC, Intel Xeon).", "r²SCAN relaxation of the stack in our DFT code, 10 runs (308 atoms): 251 to 1,322 s each on 16 vCPUs (AMD EPYC, Intel Xeon)."]}